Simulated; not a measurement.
{"formula": "Ca2NiPdZn", "space_group": "Imm2", "property": "electron–phonon coupling and superconductivity", "method": {"name": "Harmonic phonons and their coupling to the electrons by linear response in r²SCAN, without spin–orbit coupling, and then the isotropic Eliashberg equations, with an assumed μ* of 0.13, the conventional value (arXiv:cond-mat/9604124), which we take at the phonons' root mean square energy", "program": "dft", "known_error": "In our tests on 39 superconductors it gave 0.3 to 5.5 times the measured transition temperature, and typically 1.3 times, on 20 its λ was typically 1.5 times the value inferred from experiment, and a few metals that hardly superconduct, or don't, got transitions of up to 12 K."}, "notes": ["The mesh of phonons stands for a supercell 12 Å wide. The electrons' smearing of 0.4 eV, with which the phonons were calculated, can hide a weak charge-density wave. For the sums over the Fermi surface, the phonons and their coupling were interpolated onto a much denser mesh.", "A transition temperature of zero means that none was found down to 0.1 K."], "caution": "Some of these results are doubtful; see the notes after them.", "structure": {"cell": {"a": 4.176, "b": 8.743, "c": 5.499}, "sites": [["Ca", "4d", 0, 0.3015, 0], ["Ni", "2a", 0, 0, 0.2478], ["Pd", "2a", 0, 0, 0.7339], ["Zn", "2b", 0, 0.5, 0.5161]], "relaxed_in": "r²SCAN", "starting_structure": "a calculated one from the Open Quantum Materials Database"}, "values": {"electron_phonon_coupling_lambda": 0.24, "lambda_by_the_element_that_moves": {"Ca": 0.07, "Ni": 0.05, "Pd": 0.06, "Zn": 0.06}, "three_lowest_branches_share_of_lambda_percent": 36, "most_strongly_coupled_share_of_the_zone_that_gives_half_of_lambda_percent": 43, "superconducting_temperature_K": 0.0, "superconducting_temperature_at_other_mu_star_K": {"0.10": 0, "0.16": 0}, "superconducting_temperature_anisotropic_K": 0.0, "sommerfeld_coefficient_with_phonon_enhancement_mJ_per_K2_per_mol_of_formula_units": 6.8, "states_of_both_spins_at_fermi_level_per_eV_per_atom": 0.47, "plasma_energy_eV": 4.9, "root_mean_square_fermi_speed_1e6_m_per_s": 0.63, "coupling_weighted_logarithmic_mean_phonon_energy_meV": 13, "coupling_weighted_root_mean_square_phonon_energy_meV": 16, "lambda_times_mean_square_phonon_energy_meV2": 58, "phonon_energy_below_which_half_of_lambda_lies_meV": 14, "highest_phonon_energy_meV": 29}, "ground_state": {"method": "r²SCAN", "program": "dft", "energy_above_hull_meV_per_atom": 6, "magnetic_order": "none"}, "notes_on_the_results": {"notes": ["With an eighth of the points on the mesh for the Fermi surface, λ comes out 2% lower. The full mesh's density of states is within 3% of the converged one. The phonons' own mesh wasn't refined. At q = (0, 0.5, 0.5) and q = (0.5, 0.5, 0) in the reciprocal axes of the cell that is given, where a distortion would double the primitive cell, the phonons are merely interpolated, so an instability there could be missed."]}, "run_times": {"this_property": ["r²SCAN single point, 2 runs (5 atoms): 8 s (120 k-points) and 29 s (864 k-points) on 4 vCPUs (Intel Xeon).", "r²SCAN relaxation (5 atoms, 432 k-points, 2 steps): 19 s on 4 vCPUs (Intel Xeon).", "r²SCAN DFPT electron–phonon coupling with its ground state, Boltzmann resistivity and Eliashberg equations (5 atoms, 432 k-points, 16-point q-mesh, 8,192-point fine k- and q-mesh): 73 min on 60 vCPUs (Intel Xeon).", "Together these used 73 vCPU-hours."]}}